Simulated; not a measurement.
{"formula": "MgSc3S4", "space_group": "I4/mmm", "property": "relaxed structure and formation energy", "method": {"name": "r²SCAN", "program": "dft", "known_error": "On compounds other than oxides and halides in our tests, it missed measured formation enthalpies by 0.06 eV per atom and volumes by 1.6% on average. Its competing phases and elements may have used any of our builds. Put on one zero, their energies agreed within 0.13 meV per atom in nine of ten, but about one magnetic run in fifty ended in another state."}, "notes": ["A learned potential took the relaxation's first steps, and DFT finished it. No distortion of lower symmetry was looked for, except any that an order of spins or orbitals brings, so the crystal may be unstable against one.", "The hull is built from a list of measured and predicted phases of these elements, in the same method. Most of those were relaxed by a learned potential and then loosely by DFT, which in a few left the potential's cell as it was.", "In our tests the cohesive energies of 22 transition metals missed by 0.4 eV per atom on average, and a compound carries its elements' errors in proportion.", "The states at the Fermi level are averaged over about 0.1 eV.", "A label such as Sc1 counts that element's sites, in the structure's order.", "The formation energy is relative to hcp Mg, hcp Sc (ferromagnetic in r²SCAN, unlike the real metal; the moments lower that metal by about 40 meV per Sc atom) and orthorhombic S₈.", "Our list of phases has no other structure of this formula, so none was compared."], "values": {"formation_energy_eV_per_atom": -1.958, "energy_above_hull_meV_per_atom": 53, "cohesive_energy_eV_per_atom": 5.16, "band_gap_eV": 0.0, "states_at_fermi_level_per_eV_per_atom": 0.36, "unenhanced_sommerfeld_coefficient_mJ_per_K2_per_mol_of_atoms": 0.84, "density_g_per_cm3": 3.37, "volume_Å3_per_atom": 17.68, "magnetic_order": "none", "dimensions_of_bonding": 3, "is_polar": false, "nearest_neighbours_Å": {"Mg–S": 2.53, "Sc–S": 2.6}, "neighbours": {"Mg": "6 S (2 at 2.53 and 4 at 2.61 Å) [MgS₆ octahedron]", "Sc1": "6 S (4 at 2.61 and 2 at 2.68 Å) [ScS₆ octahedron]", "Sc2": "6 S (2 at 2.60 and 4 at 2.61 Å) [ScS₆ octahedron]", "S1": "4 Sc (2 at 2.60 and 2 at 2.61 Å) and 2 Mg at 2.61 Å", "S2": "1 Mg at 2.53 Å and 5 Sc (4 at 2.61 and 1 at 2.68 Å)"}, "shortest_distances_of_other_pairs_Å": {"Mg–Sc": 3.68, "Sc–Sc": 3.68}, "lowest_mixture_of_other_formulas": [{"formula": "ScS", "space_group": "P6_3/mmc", "share_of_atoms": 0.75, "formation_energy_eV_per_atom": -2.123, "structure_is_by_analogy": true}, {"formula": "MgS", "space_group": "Fm-3m", "share_of_atoms": 0.25, "formation_energy_eV_per_atom": -1.677, "structure_is_from": "the Materials Project"}], "energy_above_that_mixture_meV_per_atom": 53}, "structure": {"cell": {"a": 5.211, "c": 10.418}, "sites": [["Mg", "2a", 0, 0, 0], ["Sc", "2b", 0, 0, 0.5], ["Sc", "4d", 0, 0.5, 0.25], ["S", "4c", 0, 0.5, 0], ["S", "4e", 0, 0, 0.2432]], "relaxed_in": "r²SCAN", "before_relaxation": {"source": "a calculated one from the Alexandria database", "space_group": "I4/mmm", "cell": {"a": 5.215, "c": 10.473}, "sites": [["Mg", "2a", 0, 0, 0], ["Sc", "2b", 0, 0, 0.5], ["Sc", "4d", 0, 0.5, 0.25], ["S", "4c", 0, 0.5, 0], ["S", "4e", 0, 0, 0.2426]]}}, "notes_on_the_results": {"notes": ["Through its 6 S, Mg shares edges with 12 Sc, and corners with 4 Mg (Mg–S–Mg 180°) and 2 Sc. Through its 6 S, Sc1 shares edges with 4 Mg and 8 Sc, and corners with 2 Mg and 4 Sc (Sc–S–Sc 180°). Through its 6 S, Sc2 shares edges with 4 Mg and 8 Sc, and corners with 6 Sc (Sc–S–Sc 177 to 180°).", "No lower state came from starting with parallel or opposed spins."]}, "run_times": {"relaxation_and_ground_state": ["The learned potential PET-MAD, first guess at the structure, which DFT may not use (8 atoms): 10 s on 4 vCPUs (AMD EPYC).", "r²SCAN single point, 8 runs: from 7 s (8 atoms, 245 k-points, light settings) to 18 s (16 atoms, 128 k-points, spin-polarised, light settings) on 4 vCPUs (AMD EPYC), summing to 79 s.", "r²SCAN single point, 2 runs (16 atoms, 128 k-points, spin-polarised, light settings): 8 to 10 s each on 16 vCPUs (AMD EPYC).", "r²SCAN relaxation (8 atoms, 245 k-points, 5 steps): 12 s on 4 vCPUs (AMD EPYC).", "r²SCAN single point with band energies (8 atoms, 400 k-points, bands at 153 k-points): 17 s on 4 vCPUs (AMD EPYC).", "Together these used 13 vCPU-minutes."]}}